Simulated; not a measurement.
{"formula": "Co2AlB2", "space_group": "Cmmm", "property": "orbital make-up of the electronic states", "method": {"name": "r²SCAN, with Löwdin's projections of the states", "program": "our DFT code", "known_error": "In our tests on 61 crystals, our DFT code and VASP agreed within 0.05 eV on a centre and 1 point on a share nine times in ten, but another choice of orbitals often changes a share by 10 to 60% of itself, and typically moves a centre by 0.1 eV, or by 0.3 for an early metal's d and 0.7 for a metal's p."}, "notes": ["Our DFT code projects the states on free atoms' orbitals, made orthogonal by Löwdin's method, and our own script averages over energy, so counts and shares are approximate.", "A shell's centre is the mean energy of the middle 80% of its filled states, over all its element's atoms, and its marks are the means around their 10% and 90% points. Its count includes its share of the bonds, so a formally empty shell has one too.", "Energies are from the Fermi level, and states are counted down to −12 eV, or −17 for Al 3p and B 2p. A shell may have gaps between its marks, so its centre is a mean and needn't be a level. Weight in a distant band can pull a mark far out, and the centre too.", "Densities of states are of both spins, and are converged to about 5%, except beside narrow peaks and in dips. Those at the Fermi level are averaged over about 0.1 eV, so beside a steep edge they take in its tail.", "The rest of the states lies in shells that aren't named, such as most elements' outer s, or in no orbital, as between the atoms. Most metals' empty p shells aren't projected on, so their neighbours' counts and shares take in part of that weight.", "The remaining notes are on the crystal's structure and ground state.", "r²SCAN puts the magnetic metals Cr, Fe and Co too low in energy beside many of their compounds, so one that has been made can seem unstable, most of all where that element is among its competing phases.", "r²SCAN can give a metal moments that are too large, or that the real one lacks, and can choose the wrong order."], "structure": {"cell": {"a": 2.952, "b": 11.223, "c": 2.669}, "sites": [["Co", "4i", 0, 0.1459, 0], ["Al", "2c", 0.5, 0, 0.5], ["B", "4j", 0, 0.2932, 0.5]], "relaxed_in": "r²SCAN", "starting_structure": "a calculated one from the Open Quantum Materials Database"}, "values": {"filled_shells": {"Co 3d": {"electrons_per_atom": 7.9, "centre_eV": -2.54, "lower_mark_eV": -5.4, "upper_mark_eV": -0.7}, "Al 3p": {"electrons_per_atom": 2.2, "centre_eV": -5.03, "lower_mark_eV": -9.8, "upper_mark_eV": -1.7}, "B 2p": {"electrons_per_atom": 2.7, "centre_eV": -6.23, "lower_mark_eV": -10.9, "upper_mark_eV": -2.2}}, "states_at_the_fermi_level_per_eV_per_atom": 0.36, "mean_states_per_eV_per_atom_in_ranges_from_the_fermi_level": {"−1.5 to 0 eV": 0.7, "−0.3 to 0 eV": 0.48, "0 to 0.3 eV": 0.3, "0 to 1.5 eV": 0.28}, "shares_at_the_fermi_level_percent": {"Co 3d": 73, "B 2p": 17, "Al 3p": 6, "the rest": 4}, "states_at_the_fermi_level_per_eV_per_atom_of_its_element": {"Co 3d": 0.66, "Al 3p": 0.1, "B 2p": 0.15}}, "ground_state": {"method": "r²SCAN", "program": "our DFT code", "energy_above_hull_meV_per_atom": 69, "magnetic_order": "antiferromagnetic"}, "notes_on_the_results": {"notes": ["Within 1.5 eV of the Fermi level the density of states, per eV and atom and averaged over about 0.1 eV, is highest (1.11) at −1.10 eV. It stays above half of that from −1.43 to −0.28 eV. Within 1.5 eV of the Fermi level it is lowest (0.13) at +1.00 eV."]}, "run_times": {"this_property": ["Our DFT code, r²SCAN single point with density of states (10 atoms, 546 k-points, 3,456-point k-mesh for the density of states, spin-polarised): 68 s on 16 vCPUs (AMD EPYC)."]}}